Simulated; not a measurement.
{"formula": "ZnIn2SnP4", "space_group": "I-42m", "property": "point defect", "of": {"defect": "Sb on Sn's site"}, "method": {"name": "r²SCAN supercell at one k-point, searched from several starting structures in PBEsol, corrected for its size, and set against HSE06's band edges", "program": "VASP 6.6.1, with our DFT code for the band edges and the permittivity, and pydefect 0.10.1 for the correction", "known_error": "Twenty donors' levels were 0.15 eV from measured ones on average, but the seven deeper than 0.1 eV were 0.4 off and the worst 1.4; formation energies were 0.5 eV off for Schottky and Frenkel pairs, nearly all in halides, and a like calculation of neutral oxygen vacancies was 0.8 eV off."}, "notes": ["Charges from +1 to −1 were calculated, in a supercell of 48 atoms whose images lie 10.8 Å apart. There, at one mean-value k-point, away from Γ, VASP relaxed eight defect structures with PBEsol, and then, with r²SCAN, the best at each charge that the defect held. A relaxation stops, often at its first step in the second functional, once it is predicted to gain under 4 meV more in the first or 8 meV in the second, and that gain is counted. One that runs out of steps may have up to 50 meV left. The size correction (after Kumagai and Oba) uses a static permittivity of 12.8.", "Only the nearest neighbours are listed, so longer bonds may be left out."], "caution": "Some of these results are doubtful; see the notes after them.", "structure": {"cell": {"a": 5.775, "c": 11.587}, "sites": [["Zn", "2a", 0, 0, 0], ["In", "4d", 0, 0.5, 0.25], ["Sn", "2b", 0, 0, 0.5], ["P", "8i", 0.2401, 0.2401, 0.1189]], "relaxed_in": "r²SCAN", "starting_structure": "a calculated one, made by putting other elements into a structure from the Materials Project or the Crystallography Open Database and relaxing it with the learned potential PET-OMat"}, "values": {"host_band_gap_eV": 1.46, "stable_charges": [1, 0], "transition_levels": [{"charges": "+1/0", "above_valence_band_eV": 1.16, "below_conduction_band_eV": 0.3}], "formation_energy_with_fermi_level_at_valence_band_top_eV": {"+1": 0.23, "0": 1.39, "-1": 2.93}, "formation_energy_with_fermi_level_in_mid_gap_eV": 0.96, "growth_for_these_energies": {"favours_the_defect": "most", "chemical_potentials_from_elements_at_0_K_eV": {"Sb": 0.0, "Sn": -0.1}, "in_equilibrium_with": ["the phases into which the crystal would decompose, in its place", "elemental Sb", "solid ZnSnP₂ from the Materials Project", "solid ZnP₂ from the Materials Project"]}, "unpaired_electrons": {"+1": 0, "0": 1}, "capture_of_a_carrier": {"charge_before": 0, "captures": "hole", "zero_phonon_line_eV": 1.15, "relaxation_energy_eV": 0.23, "mean_phonon_energy_meV": 31, "huang_rhys_factor": 7.6, "classical_barrier_to_nonradiative_capture_eV": 0.9, "emission_peak_if_radiative_eV": 0.92, "emission_width_at_300_K_eV": 0.27}}, "ground_state": {"method": "r²SCAN", "program": "our DFT code", "energy_above_hull_meV_per_atom": 8, "magnetic_order": "none"}, "notes_on_the_results": {"notes": ["Aligned by the mean electrostatic potential, HSE06's valence-band top lies 0.26 eV below r²SCAN's, and its conduction-band bottom 0.12 eV above r²SCAN's, whose gap is 1.08 eV with the supercell's settings. These values leave out spin–orbit coupling, which narrows the ground state's gap by 0.03 eV. Unless it is said below, a deep level stays put while those edges move, so its depth changes by that edge's shift.", "No negative state was found to be stable in the gap (though the crossing (0/−1) lies only 0.08 eV inside the conduction band).", "At a charge of +1, it has 4 P at 2.52 Å, where Sn had 4 P at 2.53 Å. At a charge of 0, with one unpaired electron and 78% of the atoms' spin on four P and one Sb, it has 4 P at 2.60 Å, where Sn had 4 P at 2.53 Å.", "These energies put the crystal 8 meV per atom above its competing phases of other formulas, which is within the functional's error, so it is taken as level with them, which narrows the chemical potentials' range or fixes them.", "At a charge of 0 the defect can capture a hole from the valence-band top, which frees 1.15 eV. The atoms then move, by 2.1 amu^½ Å in mass-weighted distance, and give 0.23 eV to phonons, so the emission peaks at 0.92 eV. Of that relaxation, 0.04 eV is the correction for the cell's size, mostly for the ions' polarisation beyond it. The motion and its forces are only those within the cell. By the forces that set off that motion, the phonons' mean energy is 31 meV, and so the Huang–Rhys factor is 7.6. That makes the band 0.20 eV wide at half its height in the cold, and 0.27 eV at 300 K. The two states' parabolas cross 0.90 eV up, which is the classical barrier to capture without light. Any error in HSE06's gap passes into these energies. Stiff modes rule the phonons' mean energy, so the Huang–Rhys factor is a lower bound. In our tests in GaN, this method's emission peaks were 0.15 to 0.9 eV too low.", "These further numbers aren't settled. At a charge of 0 the search for a trapped electron found one that is bound by 0.39 eV, but only 22% of it lies on its leading atom. The distortion that traps the electron costs 0.28 eV, so that its light would peak at 0.79 eV.", "The remaining notes are on the crystal's structure and ground state.", "At its size, the gap in r²SCAN is typically 20 to 40% too narrow, by our tests, and can be under half the real one."]}, "run_times": {"this_property": ["Our DFT code, r²SCAN single point (8 atoms, 75 k-points): 7 s on 4 vCPUs (AMD EPYC).", "Our DFT code, HSE06 single point with band energies (8 atoms, 75 k-points, bands at 3 k-points): 55 s on 16 vCPUs (AMD EPYC).", "Our DFT code, r²SCAN single point with band energies (8 atoms, 5×5×5 k-mesh, bands at 4 k-points): 8 s on 4 vCPUs (AMD EPYC).", "Our DFT code, r²SCAN DFPT Γ-point phonons, permittivity and Born charges with their ground state (8 atoms, 147 k-points, 8×8×8 k-mesh for the density and further k-points of its own for the field's response): 92 s on 16 vCPUs (AMD EPYC).", "pydefect, finite-size charge corrections, 12 runs: 2 to 3 s each on 4 vCPUs (AMD EPYC), summing to 34 s.", "Its runs, timed or not, include those on the perfect crystal, and any on an element, but not those behind its hull of competing phases."]}}